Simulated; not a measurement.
{"formula": "K2TcBr5Cl", "space_group": "I4mm", "property": "magnetocrystalline anisotropy and orbital moments", "method": {"name": "r²SCAN with spin–orbit coupling, in the projected form, by second variation", "program": "dft", "known_error": "On insulators with first-row d³ or high-spin d⁵ ions in our tests, it missed the measured anisotropy by up to 0.35 meV per magnetic atom. On eight of those in the DFT code, second variation missed by up to 0.13 meV, which was half of that crystal's measured value, and gave the wrong sign for one with a tiny anisotropy. r²SCAN has no unique form for spins that can tilt. On 60 random magnets with small cells, in the DFT code but with older PAW data and coarser k-meshes, the spin–orbit part in its multicollinear form, which we trust less, differed from the projected form's by a median of 21%, and had the other sign for 6. In the projected form, second variation came within 10% of self-consistent runs for 56 of the 58 of those that had both."}, "notes": ["In the calculated order, spins are opposed in half of the Tc–Tc pairs at 7.19 Å and in all at 7.26 Å. The real crystal's pattern can be another.", "With 4d and 5d ions we have set three insulators against measurements, whose sizes are uncertain by a factor of two or three. For SrRu₂O₆ and NaOsO₃ r²SCAN gave the measured easy axis, but a smaller size, by up to about five times, or fifteen with canting left out. For (NH₄)₂ReF₆, with rubidium standing in for its ammonium, it gave about twice the size that a powder's susceptibility suggests, and the other sign.", "The anisotropy is for 0 K, and includes the dipolar energy. We haven't tested the orbital moments against measurements.", "An element's sites are numbered as they come in the structure.", "The remaining notes are on the crystal's structure and ground state.", "Without a U, the gap in r²SCAN+rVV10 of a compound with moments on an open d shell can be several times too narrow.", "r²SCAN+rVV10 can choose the wrong magnetic order, or give one to a crystal that really has none."], "values": {"anisotropy_constant_MJ_per_m3": 0.31, "anisotropy_energy_meV_per_magnetic_atom": 0.52, "easy_axis": "c", "direction_is_clear_of_the_known_error": true, "orbital_moments_μB": {"spins along c": {"Tc": 0.033, "Br1": 0.006, "Br2": 0.002, "Cl": 0.0}, "spins along [1 −1 0]": {"Tc": 0.015, "Br1": 0.004, "Br2": 0.004, "Cl": 0.004}}}, "structure": {"cell": {"a": 7.259, "c": 10.075}, "sites": [["K", "4b", 0, 0.5, 0], ["Tc", "2a", 0, 0, 0.2481], ["Br", "2a", 0, 0, 0.4963], ["Br", "8c", 0.245, 0.245, 0.2499], ["Cl", "2a", 0, 0, 0.0136]], "relaxed_in": "r²SCAN+rVV10", "starting_structure": "a calculated one from the Alexandria database"}, "ground_state": {"method": "r²SCAN+rVV10", "program": "dft", "energy_above_hull_meV_per_atom": 8, "magnetic_order": "antiferromagnetic"}, "notes_on_the_results": {"notes": ["Spin–orbit coupling is added to the collinear state by second variation. In r²SCAN the spin moments within atomic spheres are Tc ±2.08, Br1 ±0.03, Cl ±0.05 μB. Without spin–orbit coupling, and on a rough k-mesh, the gap is about 1.8 eV.", "The easiest direction is c. Spins along [1 −1 0] cost 0.52 meV per magnetic atom more, and along [110], the hardest, 0.53. The barrier between the first two is K = 0.315 MJ/m³. The order has less symmetry than the crystal, and this is for the domain whose spins are reversed by the shortest step along [1 −1 1] and kept by that along [111].", "In meV per magnetic atom, the energy along [1 −1 0] less that along c is made of +0.51 from spin–orbit coupling in second variation and +0.01 from the dipolar fields between the atoms (without a sample's shape). Half the change in each element's spin–orbit energy is K +0.00, Tc +0.05, Br +0.56, Cl −0.13. That splits what two elements cause together equally between them, and would add up to the first part if second order were exact.", "Orbital moments are means over a site's atoms, projected on orthogonalised (Löwdin) atomic orbitals, in second variation, and positive where parallel to the atom's spin.", "The dipolar part is summed over the spin density of the run without spin–orbit coupling. It leaves out each atom's field on itself, taking an atom to be all the points that lie nearest to it.", "In its projected form, r²SCAN sees the spin density only along the direction that is being tested, so a tilt of the spins away from that direction has no exchange field.", "The finest k-mesh has 256 points, with a smearing of 0.05 eV. The directions are compared by their free energies at that smearing. The PAW data and the cutoff, of 528 eV, are the defaults of the DFT code."]}, "run_times": {"this_property": ["r²SCAN single point (18 atoms, 32 k-points, spin-polarised): 38 s on 4 vCPUs (Intel Xeon).", "NumPy and SciPy, dipolar sum over the spin density: 24 s on 4 vCPUs (Intel Xeon).", "r²SCAN single point with force-theorem magnetic anisotropy, continued from the converged state, 2 runs (18 atoms, 32 k-points, spin-polarised): 1.7 min and 6.8 min (256-point k-mesh for the non-self-consistent bands) on 4 vCPUs (Intel Xeon).", "Together these used 38 vCPU-minutes."]}}